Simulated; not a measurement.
{"step": "AlI2* → AlI* + I*", "face": "Al₃Ti(110)", "about": "Part of a network of reactions for the thermal atomic layer deposition of Al3Ti on itself. The slab was cut from the crystal at rev-vdW-DF2's lattice (a = 3.833, c = 8.610 Å), and is 8.1 Å thick, with its lowest 57% of atoms held and Al outermost. In rev-vdW-DF2 it had the lowest surface energy of 23 endings of 9 low-index faces that aren't polar, each in its smallest cell, at chemical potentials midway between those of the film's equilibria with its two neighbouring solids. In rev-vdW-DF2's tests of this slab with Cl, CO and an adatom, a finer k-mesh than the energies' moved an energy of adsorption by up to 0.03 eV (1.9%), a wider cell (where the site was the same) by 0.007 eV (0.5%), and more held layers by 0.07 eV (4.5%), where the percentages are of those energies' mean size.", "method": "Plane-wave PAW DFT in our DFT code. rev-vdW-DF2 made the structures and vibrations, from starts that learned potentials proposed, and r²SCAN+rVV10, optB88-vdW and RPBE are single points on those structures. optB88-vdW is close kin to rev-vdW-DF2, so their agreement shows little, and RPBE has no dispersion, so it binds large fragments too weakly. A star marks what is adsorbed. Each fragment is alone in its cell on a clean face, where a film that grows is crowded and rough. Energies are electronic, with no zero-point energy unless they say so. The slab is Al66Ti18, with its lowest 48 atoms held, in a cell of 1.40 nm² by 25 Å, with a dipole correction. Its k-mesh is 2×2 shifted for structures and 3×3 shifted for energies, which are extrapolated from a Gaussian smearing of 0.2 eV. Each energy had a search for lower electronic states. rev-vdW-DF2's also tested for a magnet, and the other methods have spin only where it found one. Wavenumbers are with the slab held still, so by the reduced mass the stretch of a bond to one of its atoms is too low, by up to about half where that atom is much the lighter. Reactants and products are each at their lowest found, and apart, from runs that aren't among those timed here. Atoms count as bonded within 1.22 times the sum of their covalent radii plus 0.1 Å, and hollows of different stacking aren't told apart.", "search": "The learned potential PET-MAD began 18 scans and 40 guesses with the bonds half made, and refined the lowest, which it also tried at 24 other places. Another learned potential climbed from 32 copies of the lowest tops. DFT tried 2 of the lowest paths, and a lower one may exist. Moves between sites and conformers are taken to be faster than the step. One calculator jumped between all these structures, which is the likely cause of any warning on its trajectory's energy.", "known_errors": ["Against 15 barriers of small molecules on Ru, Rh, Ir and NiAl, derived from measurements (three are those of functionals that match molecular beams, one of them RPBE), the mean absolute error was 0.41 eV (46% of the mean size) in rev-vdW-DF2, 0.50 (55%) in r²SCAN+rVV10, 0.35 (39%) in optB88-vdW and 0.16 (18%) in RPBE. On average rev-vdW-DF2 put the 7 from the gas 0.56 eV (77%) too low, the 5 splittings on the surface 0.29 eV (31%) too low and the 3 recombinations 0.28 eV (22%) too high. In rev-vdW-DF2, 29 differences between them of over 0.2 eV (0.87 on average) were 58% off, and 86% had the right sign. So rev-vdW-DF2 missed our pass mark (0.2 eV and 25%, with differences under 50% off and 85% right in sign). RPBE met it. Trends between faces are barely tested. No measured case had a halogen, a precursor or a large ligand, or was on Mo or a silicide.", "In all 26 whole reactions that were checked against tabulated enthalpies (of metal halides, carbonyls and RuO₄), all four methods put the way from the gaseous precursor to the film too far uphill, by a mean 1.6 to 1.9 eV a molecule (47% to 57% of the mean size). Their spread doesn't show this error, and how it's shared among the steps is unknown.", "A random 162 steps were searched again on PET-MAD alone, about three times as hard and from another seed. In rev-vdW-DF2 its top was over 0.1 eV lower (about 14% of a typical barrier) in 24, and that much higher in 11. Only 10 of the lower ones were converged saddles that lead to the products, and those were at most 0.5 eV lower.", "As a test of the program alone, VASP made r²SCAN+rVV10 single points on the same structures for 1099 steps of smaller fragments without spin. Its barriers differed from our DFT code's by a mean 0.004 eV (0.6% of their mean size), and by at most 0.03."], "outcome": "The top is a saddle that was converged on DFT's forces, with a negative curvature along its mode. DFT relaxations from its two sides gave the structures before and after it. Those could stop at 0.05 eV/Å, so either may be a shelf and no true minimum.", "top_above_the_reactants_eV": {"rev-vdW-DF2": 0.25, "r²SCAN+rVV10": 0.26, "optB88-vdW": 0.24, "RPBE": 0.23, "range": "0.03 eV, 12% of their mean size (0.02 eV without RPBE)"}, "reaction_energy_eV": {"rev-vdW-DF2": 0.3, "r²SCAN+rVV10": 0.29, "optB88-vdW": 0.29, "RPBE": 0.2, "range": "0.10 eV, 37% of their mean size (0.01 eV without RPBE)", "signs": "agree"}, "rates": {"about": "By transition-state theory, at kT/h over the highest in free energy of the top and the two sides, with no tunnelling, diffusion or count of equivalent paths. Where two fragments meet, a constant is per site, and is to be multiplied by both coverages. The adsorbate's atoms vibrate harmonically on a rigid slab, with imaginary modes and those under 50 cm⁻¹ raised to that, which understates the entropy of what is loosely bound.", "°C": [200, 300, 400], "forward": {"rev-vdW-DF2_zero_point_change_to_the_top_eV": -0.01, "rev-vdW-DF2_prefactor_over_the_top_at_300_°C_per_s": "2.5e+12", "log10_rate_constant_per_s": {"rev-vdW-DF2": [9.8, 10.2, 10.6], "r²SCAN+rVV10": [9.6, 10.1, 10.5], "optB88-vdW": [9.9, 10.3, 10.6], "RPBE": [10.0, 10.4, 10.7], "range": [0.4, 0.3, 0.2], "range_without_RPBE": [0.3, 0.2, 0.1]}}, "backward": {"rev-vdW-DF2_zero_point_change_to_the_top_eV": 0.0, "rev-vdW-DF2_prefactor_over_the_top_at_300_°C_per_s": "1.6e+12", "log10_rate_constant_per_s": {"rev-vdW-DF2": [12.8, 12.7, 12.6], "r²SCAN+rVV10": [12.5, 12.5, 12.5], "optB88-vdW": [12.7, 12.7, 12.6], "RPBE": [11.9, 11.9, 12.0], "range": [0.9, 0.8, 0.6], "range_without_RPBE": [0.3, 0.2, 0.1]}}}, "in_rev-vdW-DF2": {"apart": {"AlI2*": "Al to 4 Al and 1 Ti; I to 1 Al (×2)", "AlI*": "Al to 4 Al and 1 Ti", "I*": "I to 2 Al"}, "along_the_path": {"before": {"eV_against_the_top_on_the_structures_mesh": -0.25, "parting_Al1–I2_Å": 2.67, "bonded": "Al to 4 Al and 1 Ti; I to 1 Al (×2)"}, "top": {"eV_against_the_top_on_the_structures_mesh": 0.0, "parting_Al1–I2_Å": 3.38, "bonded": "Al to 4 Al and 1 Ti; I to 2 Al"}, "after": {"eV_against_the_top_on_the_structures_mesh": -0.01, "parting_Al1–I2_Å": 3.79, "bonded": "Al to 4 Al and 1 Ti; I to 2 Al"}}, "at_the_top": {"bonds_to_the_slab_Å": {"Al1–Ti(s)": [2.56], "Al1–Al(s)": [2.9, 2.9, 2.9, 2.91], "I2–Al(s)": [2.79, 2.96]}, "own_bonds_Å": {"Al1–I3": 2.52}, "bader_charge_e": -0.84, "bader_charges_e": {"Al1": 0.51, "I2": -0.67, "I3": -0.69}, "work_function_eV": {"clean": 4.3, "with_it": 4.61}, "d_band_centre_of_the_bonded_atoms_when_clean_eV": 1.23, "largest_move_of_a_slab_atom_Å": 0.09, "wavenumbers_cm-1": "23i 16 27 35 68 95 122 171 388", "structure_Å": "Al1 0.00 0.00 1.27; I2 2.54 -1.83 2.53; I3 -0.96 0.40 3.56; Ti(s) 0.04 -0.01 -1.28; Al(s) -1.37 -2.21 -0.02; Al(s) 1.43 2.18 -0.01; Al(s) 1.40 -2.21 0.01; Al(s) -1.37 2.20 -0.04; Al(s) 4.13 -2.14 0.05"}}, "notes": ["In rev-vdW-DF2, optB88-vdW the top lies below the reactants or the products, so the barrier is only the rise to the higher of those."], "run_times": ["a search for a fragment's poses with the learned potential PET-MAD (87 atoms): 397 s on 16 vCPUs (AMD EPYC).", "a search for a step's saddles with the learned potential PET-MAD (87 atoms): 573 s on 16 vCPUs (Intel Xeon).", "rev-vdW-DF2 search for a saddle and its ends in our DFT code, with the learned potential PET-MAD choosing the steps (87 atoms): 984 s on 16 vCPUs (Intel Xeon).", "rev-vdW-DF2 relaxation of a slab in our DFT code (84 atoms): 22 s on 16 vCPUs (AMD EPYC).", "rev-vdW-DF2 single point on a slab in our DFT code, with a search for lower electronic states, 3 runs (84 to 87 atoms): 16 to 249 s each on 16 vCPUs (AMD EPYC).", "r²SCAN+rVV10 single point on a slab in our DFT code, with a search for lower electronic states, 2 runs (84 to 87 atoms): 87 to 142 s each on 16 vCPUs (AMD EPYC).", "optB88-vdW single point on a slab in our DFT code, with a search for lower electronic states, 2 runs (84 to 87 atoms): 23 to 60 s each on 16 vCPUs (AMD EPYC, Intel Xeon).", "RPBE single point on a slab in our DFT code, with a search for lower electronic states, 2 runs (84 to 87 atoms): 21 to 91 s each on 16 vCPUs (AMD EPYC, Intel Xeon).", "searches for saddles and their ends with a learned potential, and not DFT (87 atoms): 25 s on one shared H100.", "rev-vdW-DF2 force constants of an adsorbate by finite differences in our DFT code (87 atoms): 179 s on 16 vCPUs (AMD EPYC)."]}